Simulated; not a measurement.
{"formula": "Sc4Rh5Ga", "space_group": "P4/mmm", "property": "relaxed structure and formation energy", "method": {"name": "r²SCAN", "program": "dft", "known_error": "On alloys and other crystals with few anions or none in our tests, it missed measured formation enthalpies by 0.05 eV per atom and volumes by 1.5% on average. Its competing phases and elements may have used any of our builds. Put on one zero, their energies agreed within 0.13 meV per atom in nine of ten, but about one magnetic run in fifty ended in another state."}, "notes": ["A learned potential took the relaxation's first steps, and DFT finished it. No distortion of lower symmetry was looked for, except any that an order of spins or orbitals brings, so the crystal may be unstable against one.", "The hull is built from a list of measured and predicted phases of these elements, in the same method. Most of those were relaxed by a learned potential and then loosely by DFT, which in a few left the potential's cell as it was.", "In our tests the cohesive energies of 22 transition metals missed by 0.4 eV per atom on average, and a compound carries its elements' errors in proportion.", "The states at the Fermi level are averaged over about 0.1 eV.", "A label such as Sc1 counts that element's sites, in the structure's order.", "The formation energy is relative to hcp Sc (ferromagnetic in r²SCAN, unlike the real metal; the moments lower that metal by about 40 meV per Sc atom), fcc Rh and α-Ga.", "Our list of phases has no other structure of this formula, so none was compared."], "values": {"formation_energy_eV_per_atom": -1.015, "energy_above_hull_meV_per_atom": 45, "cohesive_energy_eV_per_atom": 5.63, "band_gap_eV": 0.0, "states_at_fermi_level_per_eV_per_atom": 0.24, "unenhanced_sommerfeld_coefficient_mJ_per_K2_per_mol_of_atoms": 0.57, "density_g_per_cm3": 7.98, "volume_Å3_per_atom": 15.9, "magnetic_order": "none", "dimensions_of_bonding": 3, "is_polar": false, "nearest_neighbours_Å": {"Rh–Ga": 2.66, "Sc–Rh": 2.76}, "neighbours": {"Sc1": "8 Rh (4 at 2.76 and 4 at 2.77 Å) and 6 Sc (4 at 3.18, 1 at 3.22 and 1 at 3.23 Å)", "Sc2": "8 Rh (4 at 2.76 and 4 at 2.78 Å), 1 Ga at 3.00 Å and 5 Sc (4 at 3.18 and 1 at 3.22 Å)", "Rh1": "8 Sc at 2.77 Å and 6 Rh (4 at 3.18 and 2 at 3.21 Å)", "Rh2": "8 Sc (4 at 2.76 and 4 at 2.78 Å) and 6 Rh (4 at 3.18, 1 at 3.21 and 1 at 3.22 Å)", "Rh3": "4 Ga at 2.66 Å, 4 Sc at 2.76 Å and 6 Rh (1 at 2.82, 4 at 3.18 and 1 at 3.22 Å)", "Ga": "8 Rh at 2.66 Å and 2 Sc at 3.00 Å"}, "shortest_distances_of_other_pairs_Å": {"Ga–Ga": 3.18}, "lowest_mixture_of_other_formulas": [{"formula": "ScRh", "space_group": "Pm-3m", "share_of_atoms": 0.6, "formation_energy_eV_per_atom": -1.075, "structure_is_from": "the Materials Project"}, {"formula": "ScRh2Ga", "space_group": "Fm-3m", "share_of_atoms": 0.4, "formation_energy_eV_per_atom": -1.038, "structure_is_from": "the Materials Project"}], "energy_above_that_mixture_meV_per_atom": 45}, "structure": {"cell": {"a": 3.184, "c": 15.685}, "sites": [["Sc", "2g", 0, 0, 0.103], ["Sc", "2g", 0, 0, 0.3086], ["Rh", "1c", 0.5, 0.5, 0], ["Rh", "2h", 0.5, 0.5, 0.205], ["Rh", "2h", 0.5, 0.5, 0.4101], ["Ga", "1b", 0, 0, 0.5]], "relaxed_in": "r²SCAN", "before_relaxation": {"source": "a calculated one from the Alexandria database", "space_group": "P4/mmm", "cell": {"a": 3.21, "c": 15.73}, "sites": [["Sc", "2g", 0, 0, 0.1031], ["Sc", "2g", 0, 0, 0.3085], ["Rh", "1c", 0.5, 0.5, 0], ["Rh", "2h", 0.5, 0.5, 0.2048], ["Rh", "2h", 0.5, 0.5, 0.4096], ["Ga", "1b", 0, 0, 0.5]]}}, "notes_on_the_results": {"notes": ["No lower state came from starting with parallel or opposed spins.", "It has no gap, as the valence and conduction bands overlap, by at least 0.22 eV."]}, "run_times": {"relaxation_and_ground_state": ["The learned potential PET-MAD, first guess at the structure, which DFT may not use (10 atoms): 10 s on 4 vCPUs (AMD EPYC).", "r²SCAN single point, 7 runs (10 atoms): from 6 s (256 k-points, light settings) to 33 s (256 k-points, spin-polarised, light settings) on 4 vCPUs, summing to 1.8 min.", "r²SCAN single point, 4 runs (20 atoms, 128 k-points, spin-polarised, light settings): 9 to 23 s each on 16 vCPUs, summing to 67 s.", "r²SCAN relaxation (10 atoms, 128 k-points, 4 steps): 10 s on 4 vCPUs (AMD EPYC).", "r²SCAN relaxation (10 atoms, 256 k-points, 4 steps): 7 s on 16 vCPUs (AMD EPYC).", "r²SCAN single point with band energies, 2 runs (10 atoms, 288 k-points): 12 s (bands at 472 k-points) and 15 s (bands at 162 k-points) on 16 vCPUs.", "r²SCAN single point with band energies, 2 runs (10 atoms, 288 k-points): 10 s (bands at 26 k-points) and 25 s (bands at 75 k-points) on 4 vCPUs.", "Together these used 38 vCPU-minutes."]}}